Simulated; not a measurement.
{"formula": "Ba3Ag2PuO9", "space_group": "P-3m1", "property": "relaxed structure and formation energy", "method": {"name": "r²SCAN", "program": "dft", "known_error": "On compounds of Pa to Cm in our tests, with or without rVV10, it missed over 50 measured formation enthalpies by 0.07 to 0.08 eV per atom and 147 volumes by 2.2% on average."}, "notes": ["A learned potential took the relaxation's first steps, and DFT finished it. No distortion of lower symmetry was looked for, except any that an order of spins or orbitals brings, so the crystal may be unstable against one.", "The values with spin–orbit coupling rest on a further run, with no atom moved and the spins started along c. All the others leave it out. With Pa to Cm we haven't tested the coupling's effect on the formation energy against measurement, and it can differ much between functionals and between programs.", "The hull is built from a list of measured and predicted phases of these elements, in the same method. Most of those were relaxed by a learned potential and then loosely by DFT, which in a few left the potential's cell as it was.", "In our tests the cohesive energies of 22 transition metals missed by 0.4 eV per atom on average, and a compound carries its elements' errors in proportion.", "In our tests the cohesive energies of Th to Cm missed by up to 1 eV per atom.", "The density takes Pu's mass number as 244.", "The states at the Fermi level are averaged over about 0.1 eV.", "A label such as Ba1 counts that element's sites, in the structure's order.", "Our list of phases has no other structure of this formula, so none was compared.", "A partly filled 5f shell has several states in r²SCAN, and a calculation can end in one that is up to 0.1 eV per atom above the lowest, with another gap and another ranking of the magnetic orders.", "The moments on plutonium are the spins alone, without the orbital moment, which opposes the spin and is usually as large or larger. The real moments on plutonium, and their order, may be quite different, or they may vanish.", "Plutonium has no stable isotope, so this crystal is radioactive.", "r²SCAN puts the filled 5f levels of plutonium too high and the empty ones too low, which can close a gap.", "Without a U, r²SCAN can turn an insulating oxide or halide with moments into a metal.", "r²SCAN can give a metal moments that are too large, or that the real one lacks, and can choose the wrong order."], "structure": {"cell": {"a": 5.952, "c": 7.408}, "sites": [["Ag", "2d", "1/3", "2/3", 0.1642], ["Ba", "1a", 0, 0, 0], ["Ba", "2d", "1/3", "2/3", 0.7011], ["Pu", "1b", 0, 0, 0.5], ["O", "3e", 0.5, 0, 0], ["O", "6i", 0.158, 0.842, 0.3434]], "relaxed_in": "r²SCAN", "before_relaxation": {"source": "a calculated one from the Alexandria database", "space_group": "P-3m1", "cell": {"a": 6.035, "c": 7.514}, "sites": [["Ag", "2d", "1/3", "2/3", 0.1658], ["Ba", "1a", 0, 0, 0], ["Ba", "2d", "1/3", "2/3", 0.7037], ["Pu", "1b", 0, 0, 0.5], ["O", "3e", 0.5, 0, 0], ["O", "6i", 0.157, 0.843, 0.3445]]}}, "values": {"formation_energy_eV_per_atom": -2.1, "energy_above_hull_meV_per_atom": 27, "cohesive_energy_eV_per_atom": 4.81, "band_gap_eV": 0.0, "states_at_fermi_level_per_eV_per_atom": 0.14, "unenhanced_sommerfeld_coefficient_mJ_per_K2_per_mol_of_atoms": 0.33, "density_g_per_cm3": 7.42, "volume_Å3_per_atom": 15.15, "magnetic_order": "antiferromagnetic", "kind_of_order_is_decided_in_this_method": true, "net_moment_μB_per_formula_unit": 0.0, "formation_energy_with_spin_orbit_eV_per_atom": -2.144, "band_gap_with_spin_orbit_eV": 0.0, "states_at_fermi_level_with_spin_orbit_per_eV_per_atom": 0.15, "dimensions_of_bonding": 3, "is_polar": false, "nearest_neighbours_Å": {"Pu–O": 2.0, "Ag–O": 2.11, "Ba–O": 2.8}, "neighbours": {"Ag": "6 O (3 at 2.11 and 3 at 2.24 Å) [AgO₆ octahedron]", "Ba1": "12 O (6 at 2.98 and 6 at 3.02 Å) [BaO₁₂ cuboctahedron]", "Ba2": "12 O (3 at 2.80, 6 at 3.00 and 3 at 3.21 Å) [BaO₁₂ cuboctahedron]", "Pu": "6 O at 2.00 Å [PuO₆ octahedron]", "O1": "2 Ag at 2.11 Å (180° apart) and 4 Ba (2 at 2.80 and 2 at 2.98 Å)", "O2": "1 Pu at 2.00 Å, 1 Ag at 2.24 Å and 4 Ba (2 at 3.00, 1 at 3.02 and 1 at 3.21 Å)"}, "shortest_distances_of_other_pairs_Å": {"Ag–Ba": 3.43, "Ba–Pu": 3.7}, "lowest_mixture_of_other_formulas": [{"formula": "Ba2AgPuO6", "space_group": "C2/m", "share_of_atoms": 0.667, "formation_energy_eV_per_atom": -2.502, "structure_is_from": "Alexandria"}, {"formula": "BaAg2O4", "space_group": "I4_1/a", "share_of_atoms": 0.233, "formation_energy_eV_per_atom": -1.074, "structure_is_by_analogy": true}, {"formula": "BaO2", "space_group": "I4/mmm", "share_of_atoms": 0.1, "formation_energy_eV_per_atom": -2.087, "structure_is_from": "the Materials Project"}], "energy_above_that_mixture_meV_per_atom": 27}, "notes_on_the_results": {"notes": ["Through its 6 O, Ag shares faces with 8 Ba, and corners with 3 Ag (Ag–O–Ag 180°) and 3 Pu. Through its 12 O, Ba1 shares faces with 6 Ag, 6 Ba and 2 Pu, and corners with 12 Ba. Through its 12 O, Ba2 shares faces with 5 Ag, 6 Ba and 3 Pu, and corners with 12 Ba. Through its 6 O, Pu shares faces with 8 Ba, and corners with 6 Ag.", "The formation energy is relative to fcc Ag, bcc Ba, distorted δ-Pu (not its usual form, antiferromagnetic in r²SCAN, unlike the real metal) and O₂ molecules."]}, "run_times": {"relaxation_and_ground_state": ["The learned potential PET-OMat, first guess at the structure, which DFT may not use (15 atoms): 8 s on 4 vCPUs (Intel Xeon).", "r²SCAN single point, 5 runs (15 atoms): from 31 s (48 k-points, spin-polarised) to 80 s (144 k-points, spin-polarised, light settings) on 4 vCPUs (Intel Xeon), summing to 4.3 min.", "r²SCAN single point, 18 runs (spin-polarised): from 14 s (30 atoms, 72 k-points, light settings) to 5.8 min (30 atoms, 288 k-points) on 16 vCPUs, summing to 19 min.", "r²SCAN relaxation (15 atoms, 240 k-points, spin-polarised, 6 steps): 69 s on 16 vCPUs (Intel Xeon).", "r²SCAN single point with band energies (30 atoms, 288 k-points, bands at 164 k-points, spin-polarised): 14 min on 16 vCPUs (Intel Xeon).", "r²SCAN single point with density of states (30 atoms, 48 k-points, 384-point k-mesh for the density of states, spin-polarised): 3.1 min on 16 vCPUs (Intel Xeon).", "r²SCAN+SOC single point with density of states (30 atoms, 48 k-points, 384-point k-mesh for the density of states): 30 min on 16 vCPUs (Intel Xeon).", "Together these used 18 vCPU-hours."]}}